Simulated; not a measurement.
{"formula": "Am2O3", "space_group": "P-3m1", "property": "magnetic ground state among collinear orders", "method": {"name": "r²SCAN", "program": "dft", "known_error": "On compounds of Ce, Yb and the actinides in our tests, it told rightly whether a magnet has a net moment or is an antiferromagnet in 29 of 41, and gave moments to 30 of 43 that have no magnetic order."}, "notes": ["The moments are spins alone, and a site's is that within a sphere whose radius is about 0.4 of its atom's shortest bond.", "A label such as O1 counts that element's sites, in the structure's order.", "The values with spin–orbit coupling rest on a further run, with no atom moved and the spins started along c. All the others leave it out.", "Nearly all the compounds of Am from which the hull is built are copies of like elements' compounds, so a missing competing phase is likelier than usual.", "A partly filled 5f shell has several states in r²SCAN, and a calculation can end in one that is up to 0.1 eV per atom above the lowest, with another gap and another ranking of the magnetic orders. In our tests against measurement, r²SCAN bound trivalent americium too weakly, by about 0.8 eV for each Am atom, and tetravalent by 0.4. So it can make americium divalent where it really isn't.", "The moments on americium are the spins alone, without the orbital moment. In trivalent americium, the usual kind, the orbital moment cancels the spin, so americium may really have no moment.", "r²SCAN puts the filled 5f levels of americium too high and the empty ones too low, so the real gap may be much wider than r²SCAN's, as it was by 1.5 to 2 eV in our tests of three dioxides."], "caution": "Some of these results are doubtful; see the notes after them.", "values": {"magnetic_order": "antiferromagnetic", "kind_of_order_is_decided_in_this_method": true, "net_moment_μB_per_formula_unit": 0.0, "site_moments_μB": {"Am": [5.37, -5.37], "O1": [0.07, -0.07]}, "with_spin_orbit": {"sizes_of_spin_moments_μB": {"Am": 5.18}}, "without_it_on_the_same_k_points": {"sizes_of_spin_moments_μB": {"Am": 5.37}}, "list_of_orders": [{"order": "the ground state's order (spins opposed in none of the Am–Am pairs at 3.57 Å, all at 3.74 Å and none at 5.23 Å)", "energy_meV_per_magnetic_atom": -6.4}, {"order": "parallel spins", "energy_meV_per_magnetic_atom": 0}, {"order": "spins opposed in 1/3 of the Am–Am pairs at 3.57 Å, 2/3 at 3.74 Å and all at 5.23 Å", "energy_meV_per_magnetic_atom": 11.0}, {"order": "spins opposed in all of the Am–Am pairs at 3.57 Å, all at 3.74 Å and all at 5.23 Å", "energy_meV_per_magnetic_atom": 12.7}]}, "structure": {"cell": {"a": 3.828, "c": 5.821}, "sites": [["Am", "2d", "1/3", "2/3", 0.2408], ["O", "1a", 0, 0, 0], ["O", "2d", "1/3", "2/3", 0.6487]], "relaxed_in": "r²SCAN", "starting_structure": "a guess, made by putting other elements into another crystal's structure, with its cell estimated from like compounds, by learned potentials and a fit to DFT's volumes"}, "ground_state": {"method": "r²SCAN", "program": "dft", "energy_above_hull_meV_per_atom": 26}, "notes_on_the_results": {"notes": ["By their coarse meshes of k-points, the list's energies can be several meV off.", "The crystal's relaxation began in space group C2/m with 15 atoms in the primitive cell, and ended within 0.03 Å of the higher symmetry of space group P-3m1.", "The crystal lies 26 meV per atom above another structure of this formula, a measured one (COD 4124688) in space group Ia-3.", "Spins are parallel out to 3.57 Å, and opposed in all of the Am–Am pairs at 3.74 Å and in none at 3.83 Å. The spins form (001) layers 2.8 to 3.0 Å apart, two up and two down. The pairs that O bridges at over 140° are Am–O–Am at 5.23 Å (180°), all parallel.", "This is the lowest state found from 47 collinear starts. The list's distances and energies, per Am, are from rougher runs with fewer k-points, on one structure close to the final one. With the two compared states relaxed and with the full k-points, this state lies 6.3 meV per Am below parallel spins. The list leaves out further states, from +16.1 up."]}}